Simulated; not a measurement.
{"material": "amorphous Si₆₃B₂₁K₁₆ oxide", "nominal_atomic_percent": {"B": 7.91, "K": 6.03, "O": 62.34, "Si": 23.73}, "how_its_cells_were_made": "The learned potential PET-MAD-S 1.6 cooled 6 melts of about 101 atoms (starting temperature 4300 to 4500 K) at 120 K/ps, with its pressure corrected to DFT's, to 45% of their starting temperature, and then to 300 K in a few ps. VASP, in r²SCAN+rVV10 without spin, then relaxed each glass's atoms and volume at 0 K. Springs kept the hot anions from pairing. So fast a quench leaves more disorder than a real glass has, and the composition may really crystallise or unmix.", "cell": "Number 5 of 6. One cell's values scatter about the glass's.", "atoms_in_the_cell": {"B": 8, "K": 6, "O": 63, "Si": 24}, "structure": {"method": "A learned potential's quench, last relaxed in r²SCAN+rVV10 by our DFT code.", "cubic_cell_side_angstrom": 11.562, "positions_angstrom": {"B": [[10.26, 10.44, 4.41], [1.01, 7.91, 9.61], [0.35, 9.08, 2.93], [7.55, 1.93, 10.49], [11.03, 1.29, 0.66], [2.25, 9.29, 8.01], [0.03, 7.28, 3.42], [8.66, 6.86, 8.16]], "K": [[8.75, 3.91, 7.95], [4.57, 9.36, 2.12], [6.12, 0.62, 4.65], [10.68, 5.71, 0.94], [11.32, 7.16, 6.47], [4.72, 7.47, 6.16]], "O": [[7.62, 5.3, 0.05], [10.74, 3.63, 3.23], [6.36, 0.91, 7.64], [4.66, 2.6, 6.96], [9.57, 1.61, 4.39], [10.89, 2.08, 11.11], [7.5, 0.06, 2.39], [0.76, 4.93, 7.94], [1.63, 4.28, 3.73], [9.52, 10.21, 1.13], [3.82, 4.24, 5.11], [8.61, 8.24, 8.38], [8.99, 10.16, 3.89], [6.13, 9.19, 8.86], [5.72, 3.86, 0.85], [4.49, 9.93, 4.84], [0.22, 6.79, 9.76], [2.97, 1.97, 4.25], [2.59, 5.96, 9.69], [3.79, 3.62, 2.45], [5.69, 10.93, 0.48], [3.51, 3.73, 9.44], [3.99, 5.11, 7.48], [0.61, 4.28, 10.51], [10.22, 1.55, 1.75], [11.34, 2.78, 8.54], [2.65, 10.69, 0.08], [4.22, 1.23, 9.24], [4.21, 8.74, 10.79], [2.1, 3.12, 6.83], [11.23, 6.03, 3.82], [7.57, 9.04, 1.71], [5.49, 1.57, 2.04], [0.41, 0.32, 0.71], [5.39, 5.12, 10.11], [4.66, 7.02, 8.83], [7.4, 1.43, 0.16], [3.77, 2.27, 0.11], [1.55, 8.54, 10.69], [11.39, 1.94, 6.33], [1.27, 8.35, 8.32], [1.03, 8.07, 3.88], [11.36, 10.15, 3.72], [8.35, 6.12, 9.34], [0.5, 1.38, 3.64], [8.84, 1.35, 6.89], [8.23, 1.29, 9.48], [10.34, 11.08, 5.63], [2.66, 9.36, 6.73], [1.76, 1.89, 10.08], [10.9, 8.01, 2.5], [7.07, 3.17, 10.15], [8.15, 9.79, 10.51], [2.12, 11.24, 5.05], [9.0, 6.28, 7.06], [4.02, 0.07, 6.83], [8.18, 10.67, 8.02], [11.44, 4.31, 5.79], [1.17, 9.53, 1.87], [2.81, 10.06, 9.0], [6.51, 7.53, 10.78], [8.98, 7.58, 11.55], [2.45, 0.19, 2.43]], "Si": [[10.11, 1.11, 5.87], [1.97, 0.75, 3.87], [4.05, 5.37, 9.14], [2.83, 9.55, 10.55], [6.4, 4.35, 11.06], [1.08, 5.42, 9.43], [3.05, 3.54, 3.88], [3.34, 2.3, 10.11], [7.87, 6.66, 10.78], [3.39, 10.53, 5.79], [0.49, 3.38, 7.09], [0.11, 4.53, 4.22], [0.38, 2.71, 10.04], [7.9, 0.67, 8.03], [1.6, 10.96, 1.29], [4.75, 1.17, 7.72], [8.55, 9.12, 0.35], [3.58, 3.77, 6.67], [7.75, 9.45, 8.97], [8.43, 10.3, 2.38], [5.34, 8.1, 9.8], [10.64, 2.01, 3.24], [4.65, 2.78, 1.37], [6.46, 0.52, 1.16]]}}, "density": {"method": "The volume that VASP's r²SCAN+rVV10 gave after the learned potential's quench.", "known_error": "It was 4% from the measured density (root mean square) in 45 oxide glasses and dense films.", "g_per_cm3": 2.15}, "thermal_conductivity": {"method": "Calculated by the harmonic theory of Allen and Feldman, in r²SCAN+rVV10 without spin, by our plane-wave PAW DFT code. That relaxed the cell's atoms again at its volume, to 0.003 eV/Å, and found its force constants by perturbation theory, at 500 eV and Γ. They were interpolated to 4×4×4 wavevectors, with the long-ranged forces of the Born charges. A mode's diffusivity sums its couplings to the others by the heat flux, and we gave that sum's delta function a Gaussian's standard deviation of 1.5 meV, which is four spacings of the lower half of the modes. The modes have Bose–Einstein statistics, and the structure is frozen at every temperature. Anharmonicity, the long free paths of sound waves, any electrons' heat and a film's interfaces are left out.", "known_error": "It usually reads low, and it failed its check on films. For about 55 bulk oxide glasses at room temperature, it gave a median 0.8 of the measured value, and 0.65 to 1.1 for eight in ten. About a quarter of those were measured as diffusivities, which we multiplied by our own heat capacities. For 19 oxide and nitride films the median was 0.8 too, but that range was 0.5 to 1.6, and it predicted the changes between one laboratory's films no better than assuming none. In–Zn and In–Ga–Zn oxides read 0.45 to 0.75, and no oxide of Hf or Zr could be checked. Other temperatures are nearly unchecked, and the cold values can be much lower still, as Si₃N₄'s was at 100 K.", "at_300_k_w_per_m_k": 0.613, "along_x_y_and_z_at_300_k_w_per_m_k": [0.441, 0.683, 0.715], "by_temperature_w_per_m_k": {"100 K": 0.313, "150 K": 0.426, "200 K": 0.507, "250 K": 0.567, "300 K": 0.613, "400 K": 0.677, "500 K": 0.719, "600 K": 0.746}}, "dielectric_response": {"method": "Perturbation theory in r²SCAN+rVV10 by our DFT code, on a shifted 2×2×2 mesh, with the ions' part from the harmonic modes at Γ. One soft mode can dominate that part in a cell.", "known_error": "These weren't themselves checked against measurements. In 356 oxide cells both constants were a median 2% above those of a method in VASP, whose static constant erred by about 25% against measured oxides. That one was 1.6 to 1.8 times too high for five of nine films with much La or Zr, and only 0.4 to 0.6 of the four highest measured constants, those of Nb₂O₅, SrTa₂O₆, LaLuO₃ and a bismuth borate.", "electronic_dielectric_constant": 2.12, "static_dielectric_constant": 4.92, "mean_born_charges_e": {"B": 2.11, "K": 1.18, "O": -1.57, "Si": 3.13}}, "run_times": ["r²SCAN+rVV10 relaxation, perturbation theory with a field and Allen–Feldman sums in our DFT code (101 atoms): 422 s on 16 vCPUs (AMD EPYC)."]}